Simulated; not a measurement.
{"reaction": "TiF4(NMe3) → TiF4 + NMe3", "what": "Loss of NMe3 from tetrafluoro(trimethylamine)titanium as a neutral molecule, in the gas", "ligands": {"NMe3": "trimethylamine"}, "about": "Each species is calculated as one uncharged molecule in vacuum, in its lowest form found, whatever its form in a real solid, liquid or vapour. Molecules are chosen to fill series, and some have never been made.", "series": ["Loss of NMe3 from MF4(NMe3) as a neutral molecule, in the gas", "Loss of L from TiF4L as a neutral molecule, in the gas", "Loss of NMe3 from Ti(NMe3)Z4 as a neutral molecule, in the gas"], "method": {"program": "The DFT code, in Gaussian basis sets, with all electrons and scalar relativity (X2C).", "structures": "Shapes, conformers and spins were searched with the learned potential OrbMol-v2. The lowest few of each spin were then relaxed in PBE0-D3(BJ), which also gave the harmonic vibrations. That used x2c-TZVPPall on C and H, and the energies' basis on other atoms.", "energies": "Single points on those structures, each with a search for lower electronic states, in x2c-TZVPPall (quadruple zeta from K on) with added diffuse functions, and with no counterpoise correction. Open shells are unrestricted, and so is a singlet where that lowers it. Each species has the spin that is lowest in ωB97M-V, which is the main method. ωB97M(2) is a double hybrid.", "CCSD(T)": "On restricted Hartree–Fock orbitals, in x2c-TZVPPall, plus MP2's change on going to x2c-QZVPPall with added diffuse functions. Hf to Hg instead have cc-pwCVTZ-PP and cc-pwCVQZ-PP, with core potentials. The valence is correlated, with any shells just under it, and the rest is frozen. It isn't extrapolated to a complete basis.", "thermal_terms": "An ideal gas at 1 bar, of rigid rotors with PBE0-D3(BJ)'s unscaled harmonic vibrations. The entropy of modes under about 100 cm⁻¹ is damped by Grimme's formula. Only one conformer counts, so entropies and free energies of floppy molecules are rough. All the methods share these terms, and the spin–orbit shift.", "charges_and_bond_orders": "Intrinsic charges and spin populations come from the DFT code's own form of intrinsic atomic orbitals, and bond orders are Wiberg–Mayer indices in similar orbitals.", "spin_orbit_coupling": "Only degenerate radicals' first-order lowering is counted, from their PBE0 orbitals, or for a free atom from the DFT code's built-in PBE atom."}, "check_against_measurements": "This reaction counts as unchecked, as the check had too few cases like it. On 25 measured binding enthalpies of neutral ligands (mostly CO on transition metals, and amines and ethers on group 13), ωB97M-V is off by a mean of 13 kJ/mol (12%), and misses the marks that were set beforehand.", "check_of_the_search": "Of 139 random reactions that were searched again, with 2.5 times the effort and other random starts, 0 of 263 species and 2 of 32 saddles came out over 4 kJ/mol lower. The largest fall in a barrier was 41 kJ/mol (13%). The reaction enthalpies moved by a mean of 0.1 kJ/mol (0.04%). That leaves out 1 whose repeat hadn't ended.", "products_less_reactants": {"enthalpy_at_298_K_kJ_per_mol": {"ωB97M-V": 92.3, "PBE0-D3(BJ)": 85.8, "r²SCAN-D4": 91.7, "ωB97M(2)": 96.4, "CCSD(T)": 105.9}, "agreement": "The 5 values agree on its sign. They span 20 kJ/mol, or 22% of ωB97M-V's.", "its_parts_kJ_per_mol": {"ωB97M-V electronic energy": 101.1, "spin–orbit shift": 0.0, "PBE0-D3(BJ) zero-point energy": -9.4, "heating to 298 K": 0.6}, "PBE0-D3(BJ)_entropy_at_298_K_J_per_mol_K": 164, "ωB97M-V_Gibbs_energy_at_1_bar_kJ_per_mol": {"298 K": 43, "500 K": 9, "700 K": -24}, "D3(BJ)_dispersion's_part_of_PBE0's_value_kJ_per_mol": 17.6}, "the_broken_bond_in_PBE0-D3(BJ)": {"ligand": "NMe3", "distances_Å": {"Ti–N": 2.322}, "bond_order": 0.27, "relaxed_force_constant_N_per_m": 78, "ligand's_intrinsic_charge_e": 0.17, "ligand's_Bader_charge_e": 0.13, "electronic_energy_to_part_the_unrelaxed_fragments_kJ_per_mol": 136, "their_relaxation_afterwards_kJ_per_mol": {"the rest": -38, "the ligand": -3}}, "ceilings_on_the_rate": {"method": "A rough ceiling, as no path was searched: the equilibrium constant, times the rate at which the two products would rejoin if every collision of hard spheres 5 Å across did so, and at most kT/h. A barrier to rejoining, a change of spin or the need to line up makes the real rate lower, perhaps by powers of ten. It's the forward rate alone, in the high-pressure limit, so a small molecule at a reactor's pressure can be far slower, and a surface far faster. The rates aren't checked against measurements, and an error of 10 kJ/mol changes one 8-fold at 300 °C. The methods share their entropies, whose error can be tenfold too, and isn't in the spread.", "200 °C": {"log10_of_the_rate_per_s": {"ωB97M-V": 8.3, "PBE0-D3(BJ)": 9.0, "r²SCAN-D4": 8.3, "ωB97M(2)": 7.8, "CCSD(T)": 6.8}, "spread_across_methods_in_powers_of_ten": 2.2, "in_ωB97M-V": {"set_by": "the products' parting", "ΔH_kJ_per_mol": 90, "log10_of_the_prefactor_of_exp(−ΔH/RT)_per_s": 18.2}}, "300 °C": {"log10_of_the_rate_per_s": {"ωB97M-V": 10.0, "PBE0-D3(BJ)": 10.6, "r²SCAN-D4": 10.1, "ωB97M(2)": 9.6, "CCSD(T)": 8.8}, "spread_across_methods_in_powers_of_ten": 1.8, "in_ωB97M-V": {"set_by": "the products' parting", "ΔH_kJ_per_mol": 88, "log10_of_the_prefactor_of_exp(−ΔH/RT)_per_s": 18.0}}, "400 °C": {"log10_of_the_rate_per_s": {"ωB97M-V": 11.2, "PBE0-D3(BJ)": 11.7, "r²SCAN-D4": 11.3, "ωB97M(2)": 10.9, "CCSD(T)": 10.2}, "spread_across_methods_in_powers_of_ten": 1.6, "in_ωB97M-V": {"set_by": "the products' parting", "ΔH_kJ_per_mol": 87, "log10_of_the_prefactor_of_exp(−ΔH/RT)_per_s": 17.9}}}, "species": [{"species": "TiF4(NMe3)", "name": "tetrafluoro(trimethylamine)titanium", "formula": "C3H9F4NTi", "spin": "singlet", "starts_relaxed": {"by the learned potential": 40, "by DFT, until clearly higher": 1}, "in_PBE0-D3(BJ)": {"bonds_to_the_centre": [{"ligand": "F", "count": 4, "distances_Å": {"Ti–F": 1.768}, "bond_order": 0.82, "relaxed_force_constant_N_per_m": 394, "ligand's_intrinsic_charge_e": -0.49}, {"ligand": "NMe3", "count": 1, "distances_Å": {"Ti–N": 2.322}, "bond_order": 0.27, "relaxed_force_constant_N_per_m": 78, "ligand's_intrinsic_charge_e": 0.17}], "angles_degrees": {"F–Ti–F": [98, 118], "F–Ti–N": [82, 180]}, "centre's_charge_e": {"intrinsic": 1.76, "Bader": 2.48}, "dipole_moment_D": 5.26, "highest_filled_level_eV": -8.53, "orbital_gap_eV": 6.33, "zero_point_energy_kJ_per_mol": 350.4, "entropy_at_298_K_J_per_mol_K": 430, "strongest_harmonic_infrared_bands_[cm⁻¹,km/mol]": [[276, 58], [723, 379], [754, 448], [1048, 41], [3027, 126]], "atoms_Å": "Ti 0.000 0.000 0.000; F 1.502 0.687 -0.632; F -0.828 -1.224 -0.972; F -0.971 0.987 1.100; F 0.712 -1.081 1.199; C -0.555 2.802 -1.277; N -0.935 1.421 -1.581; C -0.443 1.057 -2.912; C -2.394 1.294 -1.545; H -0.987 3.491 -2.012; H 0.530 2.893 -1.299; H -0.916 3.068 -0.285; H 0.642 1.146 -2.935; H -0.722 0.028 -3.134; H -0.873 1.717 -3.674; H -2.757 1.559 -0.553; H -2.856 1.957 -2.285; H -2.675 0.265 -1.765"}}, {"species": "TiF4", "name": "titanium tetrafluoride", "formula": "F4Ti", "spin": "singlet", "starts_relaxed": {"by the learned potential": 16, "by DFT, until clearly higher": 3}, "in_PBE0-D3(BJ)": {"bonds_to_the_centre": [{"ligand": "F", "count": 4, "distances_Å": {"Ti–F": 1.741}, "bond_order": 0.9, "relaxed_force_constant_N_per_m": 475, "ligand's_intrinsic_charge_e": -0.45}], "angles_degrees": {"F–Ti–F": [109]}, "centre's_charge_e": {"intrinsic": 1.79, "Bader": 2.48}, "dipole_moment_D": 0.0, "highest_filled_level_eV": -12.5, "orbital_gap_eV": 9.49, "zero_point_energy_kJ_per_mol": 25.0, "entropy_at_298_K_J_per_mol_K": 307, "strongest_harmonic_infrared_bands_[cm⁻¹,km/mol]": [[219, 54], [805, 778]], "atoms_Å": "Ti 0.000 0.000 0.000; F 1.258 -0.965 -0.717; F 0.548 1.645 0.156; F -0.392 -0.633 1.573; F -1.415 -0.046 -1.013"}}, {"species": "NMe3", "name": "trimethylamine", "formula": "C3H9N", "smiles": "CN(C)C", "spin": "singlet"}], "run_times": ["search over shapes, conformers and spins, with the learned potential OrbMol-v2, 3 runs (5 to 18 atoms): 14 to 163 s each on 4 vCPUs (AMD EPYC).", "PBE0-D3(BJ) relaxations and vibrations, in the DFT code (18 atoms): 164 s on 8 vCPUs (AMD EPYC).", "single points in four functionals, with PBE0's charges and bond orders, in the DFT code (18 atoms): 177 s on 8 vCPUs (AMD EPYC).", "PBE0-D3(BJ) relaxations and vibrations, in the DFT code, 2 runs (5 to 13 atoms): 19 to 115 s each on 4 vCPUs (AMD EPYC).", "single points in four functionals, with PBE0's charges and bond orders, in the DFT code, 2 runs (5 to 13 atoms): 32 to 40 s each on 4 vCPUs (AMD EPYC).", "CCSD(T) in a triple-zeta basis, and MP2 in a quadruple-zeta one, in the DFT code (18 atoms): 763 s on 16 vCPUs (AMD EPYC).", "CCSD(T) in a triple-zeta basis, and MP2 in a quadruple-zeta one, in the DFT code, 2 runs (5 to 13 atoms): 19 to 22 s each on 8 vCPUs (AMD EPYC).", "PBE0-D3(BJ) single points of the two unrelaxed fragments, in the DFT code (5 atoms): 12 s on 4 vCPUs (AMD EPYC)."]}